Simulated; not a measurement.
{"formula": "Mn2(SO3)(OH)2", "space_group": "Pnma", "property": "orbital make-up of the electronic states", "method": {"name": "r²SCAN+U (U = 1.7 eV on Mn), with Löwdin's projections of the states", "program": "our DFT code", "known_error": "In our tests on eleven compounds of Cr to Ni, VASP's U, which acts on other orbitals than our DFT code's, gave the d states 1 to 9 points more of the valence edge, in one made the lowest empty state another band's, and moved the d states' centre up by up to 0.4 eV and the anion's p down by up to 0.6 in the five where those were compared, while another choice of orbitals often changes a share by 10 to 60% of itself."}, "notes": ["Our DFT code projects the states on free atoms' orbitals, made orthogonal by Löwdin's method, and our own script averages over energy, so counts and shares are approximate.", "A shell's centre is the mean energy of the middle 80% of its filled states, over all its element's atoms, and its marks are the means around their 10% and 90% points. Its count includes its share of the bonds, so a formally empty shell has one too.", "What a shell has below the lowest energy that is counted, as in the 2s bands of N, O and F, is left out, so its count can be short.", "Energies are from the valence-band top, and states are counted down to −12 eV. A shell may have gaps between its marks, so its centre is a mean and needn't be a level. Weight in a distant band can pull a mark far out, and the centre too.", "The U lowers the filled states of the shell that it acts on and raises the empty ones, so these figures depend on its size.", "The shares of the highest filled and the lowest empty state are means over any states that are degenerate with them. Those within 0.3 eV can differ, since a flatter band nearby can outweigh that state.", "The rest of the states lies in shells that aren't named, such as most elements' outer s, or in no orbital, as between the atoms. Most metals' empty p shells aren't projected on, so their neighbours' counts and shares take in part of that weight.", "The remaining notes are on the crystal's structure and ground state.", "In our tests on oxides of divalent Mn or Ni, the gap in r²SCAN with a U was mostly too narrow, by up to 1.8 eV.", "r²SCAN+U can choose the wrong magnetic order, or give one to a crystal that really has none."], "structure": {"cell": {"a": 7.38, "b": 10.351, "c": 5.729}, "sites": [["Mn", "8d", 0.0972, 0.0583, 0.2362], ["H", "8d", 0.1741, 0.6484, 1.0164], ["S", "4c", 0.3389, 0.25, 0.8933], ["O", "4c", 0.1868, 0.25, 0.079], ["O", "8d", 0.044, 0.6319, 0.4485], ["O", "8d", 0.1609, 0.5652, 0.9418]], "relaxed_in": "r²SCAN+U (U = 1.7 eV on Mn)", "starting_structure": "a measured one from the Crystallography Open Database"}, "values": {"filled_shells": {"Mn 3d": {"electrons_per_atom": 5.2, "centre_eV": -2.52, "lower_mark_eV": -5.0, "upper_mark_eV": -0.6}, "H 1s": {"electrons_per_atom": 0.3, "centre_eV": -6.97, "lower_mark_eV": -8.0, "upper_mark_eV": -4.0}, "S 3p": {"electrons_per_atom": 2.1, "centre_eV": -6.47, "lower_mark_eV": -8.2, "upper_mark_eV": -1.6}, "O 2p": {"electrons_per_atom": 5.0, "centre_eV": -4.61, "lower_mark_eV": -7.9, "upper_mark_eV": -1.8}}, "shares_within_0.3_eV_of_the_valence_band_top_percent": {"Mn 3d": 48, "O 2p": 44, "S 3p": 3, "the rest": 5}, "shares_within_0.3_eV_of_the_conduction_band_bottom_percent": {"Mn 3d": 40, "S 3p": 12, "O 2p": 9, "H 1s": 9, "the rest": 30}, "shares_of_the_highest_filled_state_percent": {"Mn 3d": 46, "O 2p": 45, "S 3p": 3, "the rest": 5}, "shares_of_the_lowest_empty_state_percent": {"Mn 3d": 27, "H 1s": 13, "S 3p": 11, "O 2p": 9, "the rest": 39}}, "ground_state": {"method": "r²SCAN+U", "program": "our DFT code", "energy_above_hull_meV_per_atom": 52, "magnetic_order": "antiferromagnetic"}, "run_times": {"this_property": ["Our DFT code, r²SCAN+U single point with density of states (40 atoms, 60 k-points, 480-point k-mesh for the density of states, spin-polarised): 10 min on 16 vCPUs (AMD EPYC)."]}}